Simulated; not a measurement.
{"series": "Wet etching of Si(CH=CH₂)(CH₃)₂–OSiH₃, with 3 further water molecules", "what_changes": "the etchant", "about": "These values are gathered from the members' own records, and the series may have further members that aren't given here. A pair of members is compared in the methods that have both. The methods disagree on it if two put it in opposite orders, each by more than any stated margin, and it's otherwise too close to tell if one is within that margin. Signs are counted likewise. A percentage is null where the mean size is within the margin. Agreement between methods doesn't show that they're right.", "quantities": [{"quantity": "the free-energy barrier at 25 °C, in kJ/mol, as the largest rise from the separate reactants, their complex or an intermediate", "methods_and_checks": ["Each cluster is a free molecule, whose name gives the bond that breaks after a dash, or as atoms 1 and 2 of its SMILES, and one step's rate isn't a film's etch rate. The functionals' values are def2-TZVPD single points by PySCF 2.15.1, in SMD water unless another continuum is named, on B3LYP-D4's structures, which a learned potential proposed, and with B3LYP-D4's vibrations. Any CCSD(T) is Psi4 1.11's DLPNO, with MP2's correction to the basis limit and ωB97M-V's solvation. The separate reactants are the cluster alone, and the etchant with its waters, each at 1 mol/L but for water, which is pure. Every method's barrier is along the path whose top is the lowest found by ωB97M-V, though it may start from a minimum beside that path, and every method's highest free energy is on that same path, which needn't be the lowest by the other methods. These calculations missed their check against measurements. ωB97M-V's barriers are 13 kJ/mol (17%) off on average for molecules in water, and order 49 of 53 clearly different pairs rightly, but its differences are about as far off as the measured ones are large. Against films' etch rates it's 27 kJ/mol (30%) off for Si, Ge and their compounds, and 44 (54%) too low for metals' oxides. It orders only 24 of 35 clear pairs of films rightly, and wrongly makes nitride faster than silica in dilute HF, and Ge slower than Si in H₂O₂.", {"for": ["OH⁻", "H₃O⁺ (hydrolysis)", "water, helped by H₃PO₄"], "about": "Water's own path also runs in such a bath, so a barrier above water's doesn't mean that this etchant slows the step."}, {"for": ["H₃O⁺ (hydrolysis)"], "about": "H₃O⁺ has to stay beside the bond, and one of its own few waters attacks, so its barrier is probably higher than in a bath. "}, {"for": ["HF with H₃O⁺"], "about": "The etchant's parts start together, and the cost of bringing them together from a dilute bath is left out."}], "members": [{"member": "water", "note": "Direct.", "ωB97M-V": 137.4, "PBE0-D3(BJ)": 134.8, "r²SCAN-D4": 124.2, "LC-ωPBE-D3(BJ)": 136.9, "ωB97M-V in C-PCM": 152.8}, {"member": "OH⁻", "note": "Associative.", "ωB97M-V": 63.4, "PBE0-D3(BJ)": 69.4, "r²SCAN-D4": 62.1, "LC-ωPBE-D3(BJ)": 71.0, "ωB97M-V in C-PCM": 63.8}, {"member": "H₃O⁺ (hydrolysis)", "note": "Direct.", "ωB97M-V": 91.3, "PBE0-D3(BJ)": 95.0, "r²SCAN-D4": 97.7, "LC-ωPBE-D3(BJ)": 92.2, "ωB97M-V in C-PCM": 99.8}, {"member": "HF", "note": "Associative.", "ωB97M-V": 98.5, "PBE0-D3(BJ)": 103.8, "r²SCAN-D4": 93.6, "LC-ωPBE-D3(BJ)": 101.5, "ωB97M-V in C-PCM": 113.5}, {"member": "F⁻", "note": "Associative.", "ωB97M-V": 82.8, "PBE0-D3(BJ)": 93.4, "r²SCAN-D4": 84.7, "LC-ωPBE-D3(BJ)": 93.2, "ωB97M-V in C-PCM": 83.6}, {"member": "HF₂⁻", "note": "Associative.", "ωB97M-V": 85.1, "PBE0-D3(BJ)": 90.5, "r²SCAN-D4": 80.8, "LC-ωPBE-D3(BJ)": 92.7, "ωB97M-V in C-PCM": 87.2}, {"member": "HF with H₃O⁺", "note": "Direct. Its zero leaves out the coming together of HF and H₃O⁺ from a dilute bath, whose free energy is +21 kJ/mol by ωB97M-V at 1 mol/L, from three waters round each.", "ωB97M-V": 79.0, "PBE0-D3(BJ)": 84.4, "r²SCAN-D4": 83.7, "LC-ωPBE-D3(BJ)": 82.8, "ωB97M-V in C-PCM": 83.0}, {"member": "H₃PO₄", "note": "Direct.", "ωB97M-V": 96.6, "PBE0-D3(BJ)": 96.9, "r²SCAN-D4": 95.6, "LC-ωPBE-D3(BJ)": 94.8, "ωB97M-V in C-PCM": 105.6}, {"member": "water, helped by H₃PO₄", "note": "Associative.", "ωB97M-V": 102.3, "PBE0-D3(BJ)": 103.9, "r²SCAN-D4": 105.6, "LC-ωPBE-D3(BJ)": 101.0, "ωB97M-V in C-PCM": 117.4}], "agreement": {"margin": 4.0, "all methods": {"on_each_member's_sign": {"agree": 9, "disagree": 0}, "on_each_pair's_order": {"agree": 25, "disagree": 1, "too_close_to_tell": 10}}, "PBE0-D3(BJ) against ωB97M-V": {"on_each_member's_sign": {"agree": 9, "disagree": 0}, "on_each_pair's_order": {"agree": 29, "disagree": 0, "too_close_to_tell": 7}, "mean_difference": 3.97, "mean_absolute_difference_as_percent_of_the_mean_size": 4.9, "mean_absolute_difference_in_changes_between_members_as_percent_of_their_mean_size": 19.4}, "r²SCAN-D4 against ωB97M-V": {"on_each_member's_sign": {"agree": 9, "disagree": 0}, "on_each_pair's_order": {"agree": 29, "disagree": 1, "too_close_to_tell": 6}, "mean_difference": -0.933, "mean_absolute_difference_as_percent_of_the_mean_size": 4.9, "mean_absolute_difference_in_changes_between_members_as_percent_of_their_mean_size": 30.7}, "LC-ωPBE-D3(BJ) against ωB97M-V": {"on_each_member's_sign": {"agree": 9, "disagree": 0}, "on_each_pair's_order": {"agree": 27, "disagree": 0, "too_close_to_tell": 9}, "mean_difference": 3.3, "mean_absolute_difference_as_percent_of_the_mean_size": 4.4, "mean_absolute_difference_in_changes_between_members_as_percent_of_their_mean_size": 23.1}, "ωB97M-V in C-PCM against ωB97M-V": {"on_each_member's_sign": {"agree": 9, "disagree": 0}, "on_each_pair's_order": {"agree": 32, "disagree": 0, "too_close_to_tell": 4}, "mean_difference": 7.81, "mean_absolute_difference_as_percent_of_the_mean_size": 8.4, "mean_absolute_difference_in_changes_between_members_as_percent_of_their_mean_size": 32.7}}}, {"quantity": "the path's highest free energy above the separate reactants at 25 °C, in kJ/mol", "methods_and_checks": ["Each cluster is a free molecule, whose name gives the bond that breaks after a dash, or as atoms 1 and 2 of its SMILES, and one step's rate isn't a film's etch rate. The functionals' values are def2-TZVPD single points by PySCF 2.15.1, in SMD water unless another continuum is named, on B3LYP-D4's structures, which a learned potential proposed, and with B3LYP-D4's vibrations. Any CCSD(T) is Psi4 1.11's DLPNO, with MP2's correction to the basis limit and ωB97M-V's solvation. The separate reactants are the cluster alone, and the etchant with its waters, each at 1 mol/L but for water, which is pure. Every method's barrier is along the path whose top is the lowest found by ωB97M-V, though it may start from a minimum beside that path, and every method's highest free energy is on that same path, which needn't be the lowest by the other methods. These calculations missed their check against measurements. ωB97M-V's barriers are 13 kJ/mol (17%) off on average for molecules in water, and order 49 of 53 clearly different pairs rightly, but its differences are about as far off as the measured ones are large. Against films' etch rates it's 27 kJ/mol (30%) off for Si, Ge and their compounds, and 44 (54%) too low for metals' oxides. It orders only 24 of 35 clear pairs of films rightly, and wrongly makes nitride faster than silica in dilute HF, and Ge slower than Si in H₂O₂.", {"for": ["OH⁻", "H₃O⁺ (hydrolysis)", "water, helped by H₃PO₄"], "about": "Water's own path also runs in such a bath, so a barrier above water's doesn't mean that this etchant slows the step."}, {"for": ["H₃O⁺ (hydrolysis)"], "about": "H₃O⁺ has to stay beside the bond, and one of its own few waters attacks, so its barrier is probably higher than in a bath. "}, {"for": ["HF with H₃O⁺"], "about": "The etchant's parts start together, and the cost of bringing them together from a dilute bath is left out."}], "members": [{"member": "water", "ωB97M-V": 137.4, "PBE0-D3(BJ)": 134.8, "r²SCAN-D4": 124.2, "LC-ωPBE-D3(BJ)": 136.9, "ωB97M-V in C-PCM": 152.8}, {"member": "OH⁻", "ωB97M-V": 63.4, "PBE0-D3(BJ)": 69.4, "r²SCAN-D4": 62.1, "LC-ωPBE-D3(BJ)": 71.0, "ωB97M-V in C-PCM": 63.8}, {"member": "H₃O⁺ (hydrolysis)", "ωB97M-V": 91.3, "PBE0-D3(BJ)": 95.0, "r²SCAN-D4": 97.7, "LC-ωPBE-D3(BJ)": 92.2, "ωB97M-V in C-PCM": 99.8}, {"member": "HF", "ωB97M-V": 98.5, "PBE0-D3(BJ)": 103.8, "r²SCAN-D4": 93.6, "LC-ωPBE-D3(BJ)": 101.5, "ωB97M-V in C-PCM": 113.5}, {"member": "F⁻", "ωB97M-V": 82.8, "PBE0-D3(BJ)": 93.4, "r²SCAN-D4": 84.7, "LC-ωPBE-D3(BJ)": 93.2, "ωB97M-V in C-PCM": 83.6}, {"member": "HF₂⁻", "ωB97M-V": 85.1, "PBE0-D3(BJ)": 90.5, "r²SCAN-D4": 80.8, "LC-ωPBE-D3(BJ)": 92.7, "ωB97M-V in C-PCM": 87.2}, {"member": "HF with H₃O⁺", "ωB97M-V": 79.0, "PBE0-D3(BJ)": 84.4, "r²SCAN-D4": 83.7, "LC-ωPBE-D3(BJ)": 82.8, "ωB97M-V in C-PCM": 83.0}, {"member": "H₃PO₄", "ωB97M-V": 96.6, "PBE0-D3(BJ)": 96.9, "r²SCAN-D4": 95.6, "LC-ωPBE-D3(BJ)": 94.8, "ωB97M-V in C-PCM": 105.6}, {"member": "water, helped by H₃PO₄", "ωB97M-V": 102.3, "PBE0-D3(BJ)": 103.9, "r²SCAN-D4": 105.6, "LC-ωPBE-D3(BJ)": 101.0, "ωB97M-V in C-PCM": 117.4}], "agreement": {"margin": 4.0, "all methods": {"on_each_member's_sign": {"agree": 9, "disagree": 0}, "on_each_pair's_order": {"agree": 25, "disagree": 1, "too_close_to_tell": 10}}, "PBE0-D3(BJ) against ωB97M-V": {"on_each_member's_sign": {"agree": 9, "disagree": 0}, "on_each_pair's_order": {"agree": 29, "disagree": 0, "too_close_to_tell": 7}, "mean_difference": 3.97, "mean_absolute_difference_as_percent_of_the_mean_size": 4.9, "mean_absolute_difference_in_changes_between_members_as_percent_of_their_mean_size": 19.4}, "r²SCAN-D4 against ωB97M-V": {"on_each_member's_sign": {"agree": 9, "disagree": 0}, "on_each_pair's_order": {"agree": 29, "disagree": 1, "too_close_to_tell": 6}, "mean_difference": -0.933, "mean_absolute_difference_as_percent_of_the_mean_size": 4.9, "mean_absolute_difference_in_changes_between_members_as_percent_of_their_mean_size": 30.7}, "LC-ωPBE-D3(BJ) against ωB97M-V": {"on_each_member's_sign": {"agree": 9, "disagree": 0}, "on_each_pair's_order": {"agree": 27, "disagree": 0, "too_close_to_tell": 9}, "mean_difference": 3.3, "mean_absolute_difference_as_percent_of_the_mean_size": 4.4, "mean_absolute_difference_in_changes_between_members_as_percent_of_their_mean_size": 23.1}, "ωB97M-V in C-PCM against ωB97M-V": {"on_each_member's_sign": {"agree": 9, "disagree": 0}, "on_each_pair's_order": {"agree": 32, "disagree": 0, "too_close_to_tell": 4}, "mean_difference": 7.81, "mean_absolute_difference_as_percent_of_the_mean_size": 8.4, "mean_absolute_difference_in_changes_between_members_as_percent_of_their_mean_size": 32.7}}}, {"quantity": "the free energy of the whole reaction with the neutral reagent, between separate molecules with no explicit water at 25 °C, in kJ/mol", "methods_and_checks": ["Each cluster is a free molecule, whose name gives the bond that breaks after a dash, or as atoms 1 and 2 of its SMILES, and one step's rate isn't a film's etch rate. The functionals' values are def2-TZVPD single points by PySCF 2.15.1, in SMD water unless another continuum is named, on B3LYP-D4's structures, which a learned potential proposed, and with B3LYP-D4's vibrations. Any CCSD(T) is Psi4 1.11's DLPNO, with MP2's correction to the basis limit and ωB97M-V's solvation. The separate reactants are the cluster alone, and the etchant with its waters, each at 1 mol/L but for water, which is pure.", "Against eight measured equilibria, ωB97M-V's net reactions are 28 kJ/mol (109%) too favourable for the four in which HF replaces a borate's OH, and 6 (47%) off on average for the rest.", {"for": ["HF"], "about": "Against the NBS tables (Wagman et al., J. Phys. Chem. Ref. Data 11, Suppl. 2, 1982), ωB97M-V in SMD hydrates a lone HF 14 kJ/mol (43%) too weakly, and a water 4 kJ/mol (16%) too strongly, which by itself makes the side with HF too high."}], "members": [{"member": "water", "ωB97M-V": 8.2, "PBE0-D3(BJ)": 9.3, "r²SCAN-D4": 7.7, "LC-ωPBE-D3(BJ)": 11.2, "CCSD(T)": 10.1, "ωB97M-V in C-PCM": 8.5}, {"member": "HF", "ωB97M-V": -35.5, "PBE0-D3(BJ)": -32.3, "r²SCAN-D4": -36.8, "LC-ωPBE-D3(BJ)": -31.6, "CCSD(T)": -32.7, "ωB97M-V in C-PCM": -31.7}, {"member": "H₃PO₄", "ωB97M-V": -0.2, "PBE0-D3(BJ)": -0.4, "r²SCAN-D4": 2.4, "LC-ωPBE-D3(BJ)": -1.5, "CCSD(T)": 1.5, "ωB97M-V in C-PCM": 5.0}], "agreement": {"margin": 4.0, "all methods": {"on_each_member's_sign": {"agree": 2, "disagree": 0, "too_close_to_tell": 1}, "on_each_pair's_order": {"agree": 2, "disagree": 0, "too_close_to_tell": 1}}, "PBE0-D3(BJ) against ωB97M-V": {"on_each_member's_sign": {"agree": 2, "disagree": 0, "too_close_to_tell": 1}, "on_each_pair's_order": {"agree": 3, "disagree": 0}, "mean_difference": 1.37, "mean_absolute_difference_as_percent_of_the_mean_size": 10.3, "mean_absolute_difference_in_changes_between_members_as_percent_of_their_mean_size": 7.8}, "r²SCAN-D4 against ωB97M-V": {"on_each_member's_sign": {"agree": 2, "disagree": 0, "too_close_to_tell": 1}, "on_each_pair's_order": {"agree": 3, "disagree": 0}, "mean_difference": 0.267, "mean_absolute_difference_as_percent_of_the_mean_size": 10.0, "mean_absolute_difference_in_changes_between_members_as_percent_of_their_mean_size": 8.9}, "LC-ωPBE-D3(BJ) against ωB97M-V": {"on_each_member's_sign": {"agree": 2, "disagree": 0, "too_close_to_tell": 1}, "on_each_pair's_order": {"agree": 3, "disagree": 0}, "mean_difference": 1.87, "mean_absolute_difference_as_percent_of_the_mean_size": 18.7, "mean_absolute_difference_in_changes_between_members_as_percent_of_their_mean_size": 11.9}, "CCSD(T) against ωB97M-V": {"on_each_member's_sign": {"agree": 2, "disagree": 0, "too_close_to_tell": 1}, "on_each_pair's_order": {"agree": 3, "disagree": 0}, "mean_difference": 2.13, "mean_absolute_difference_as_percent_of_the_mean_size": 14.6, "mean_absolute_difference_in_changes_between_members_as_percent_of_their_mean_size": 2.5}, "ωB97M-V in C-PCM against ωB97M-V": {"on_each_member's_sign": {"agree": 2, "disagree": 0, "too_close_to_tell": 1}, "on_each_pair's_order": {"agree": 2, "disagree": 0, "too_close_to_tell": 1}, "mean_difference": 3.1, "mean_absolute_difference_as_percent_of_the_mean_size": 21.2, "mean_absolute_difference_in_changes_between_members_as_percent_of_their_mean_size": 11.2}}}]}